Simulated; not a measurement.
{"formula": "In2AsP", "space_group": "P-4m2", "property": "point defect", "of": {"defect": "P on In's site"}, "method": {"name": "DD-RSH-CAM supercell at one k-point, with the atoms held where r²SCAN+rVV10 left them after a search in PBEsol, and corrected for its size", "program": "VASP 6.6.1, with our DFT code for the band gap and the permittivities, and pydefect 0.10.1 for the correction", "known_error": "This sort of defect wasn't checked systematically, but donors' levels deeper than 0.1 eV were 0.4 eV from measured ones on average, and anion vacancies' 0.2 eV."}, "notes": ["Charges from +2 to −2 were calculated, in a supercell of 48 atoms whose images lie 11.2 Å apart. There, at one mean-value k-point, away from Γ, VASP relaxed 18 defect structures with PBEsol, and then, with r²SCAN+rVV10, the best at each charge that the defect held. A relaxation stops, often at its first step in the second functional, once it is predicted to gain under 4 meV more in the first or 8 meV in the second, and that gain is counted. One that runs out of steps may have up to 50 meV left. The size correction (after Kumagai and Oba) uses a static permittivity of 13.9 to 14.0 by axis.", "Only the nearest neighbours are listed, so longer bonds may be left out."], "caution": "Some of these results are doubtful; see the notes after them.", "structure": {"cell": {"a": 4.231, "c": 5.98}, "sites": [["In", "2g", 0, 0.5, 0.2578], ["As", "1a", 0, 0, 0], ["P", "1c", 0.5, 0.5, 0.5]], "relaxed_in": "r²SCAN+rVV10", "starting_structure": "a calculated one from the Materials Project"}, "values": {"host_band_gap_eV": 0.93, "stable_charges": [2, 1, 0], "further_charges_may_be_stable": true, "transition_levels": [{"charges": "+2/+1", "above_valence_band_eV": 0.79, "below_conduction_band_eV": 0.13}, {"charges": "+1/0", "above_valence_band_eV": null, "below_conduction_band_eV": null}]}, "ground_state": {"method": "r²SCAN+rVV10", "program": "our DFT code", "energy_above_hull_meV_per_atom": 5, "magnetic_order": "none"}, "notes_on_the_results": {"notes": ["VASP then ran DD-RSH-CAM on three of the defect's structures and on the perfect cell, with the atoms held. Those are the states that were stable in r²SCAN or might become so, and the hybrid hasn't tested any other charge. The valence-band top is the perfect cell's highest level, moved by r²SCAN's step from its k-point to the true top, and the gap of 0.9 eV is DD-RSH-CAM's by our DFT code. DD-RSH-CAM's share of exact exchange falls from 100% at short range to 9% at long range, which is the inverse of the crystal's electronic permittivity, and is half way between at 0.4 Å.", "As the Fermi level rises through the gap, the defect's charge goes from +2 to +1, then 0. (+2/+1) lies 0.79 eV above the valence-band top and 0.13 eV below the conduction-band bottom. (+1/0) isn't settled: at a charge of 0, a further electron may well be held like the one before it, but this method can't show by how much. It isn't known whether the defect can turn negative.", "Counting from the valence-band top, the study from r²SCAN+rVV10's energies, in HSE06's gap of 0.9 eV, has (+2/+1) at 0.63 eV; (+1/0) at 0.81 eV. That puts (+2/+1) 0.25 eV and (+1/0) 0.07 eV below HSE06's conduction-band bottom.", "At a charge of +2, it has 2 P at 2.25 Å and 2 As at 2.38 Å, where In had 2 P at 2.56 Å and 2 As at 2.62 Å. At a charge of +1, with one unpaired electron and 62% of the atoms' spin on two As and two P, it has 2 P at 2.30 Å and 2 As at 2.46 Å, where In had 2 P at 2.56 Å and 2 As at 2.62 Å.", "These further numbers aren't settled. By DD-RSH-CAM's own states, at +2, +1 and 0, (+1/0) lies 0.06 eV inside the conduction band.", "Another form of this crystal is 3 meV per atom lower, so this one may be unstable to a distortion that this supercell can't hold.", "The remaining notes are on the crystal's structure and ground state.", "At its size, the gap in r²SCAN+rVV10 is typically 20 to 40% too narrow, by our tests, and can be under half the real one."]}, "run_times": {"this_property": ["Our DFT code, r²SCAN DFPT permittivity and Born charges with their ground state (4 atoms, 392 k-points, further k-points of its own for the field's response): 71 s on 4 vCPUs (AMD EPYC).", "Our DFT code, RPA@r²SCAN dielectric matrix at one q-point with its ground state (4 atoms, 4 k-points, 961 empty bands, 150 eV screening cutoff): 8 s on 16 vCPUs (AMD EPYC).", "Our DFT code, DD-RSH-CAM single point (4 atoms, 245 k-points): 38 s on 16 vCPUs (AMD EPYC).", "Our DFT code, r²SCAN single point, 2 runs (4 atoms): 4 s (96 k-points) and 6 s (392 k-points) on 4 vCPUs (AMD EPYC).", "Our DFT code, r²SCAN single point with band energies, 3 runs (4 atoms): from 6 s (216 k-points, bands at 3 k-points) to 10 s (216 k-points, bands at 123 k-points) on 4 vCPUs (AMD EPYC), summing to 22 s.", "Our DFT code, HSE06 single point (4 atoms, 245 k-points): 21 s on 16 vCPUs (AMD EPYC).", "Our DFT code, r²SCAN DFPT Γ-point phonons, permittivity and Born charges with their ground state (4 atoms, 392 k-points, further k-points of its own for the field's response): 32 s on 16 vCPUs (AMD EPYC).", "pydefect, finite-size charge corrections, 25 runs: 2 to 4 s each on 4 vCPUs (AMD EPYC), summing to 58 s.", "Its runs, timed or not, include those on the perfect crystal, and the semilocal search for the defect's structures."]}}